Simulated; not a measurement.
{"formula": "CaY4Bi5", "space_group": "Immm", "property": "surface energy and work function", "of": {"face": "(0 1 1)", "termination": "half a plane of Ca, with Bi at 0.63 Å beneath it as cut"}, "method": {"name": "r²SCAN+rVV10 on a slab", "program": "dft", "known_error": "In our r²SCAN tests, work functions were 0.2 eV too low on average and up to 0.7 (37 faces of 16 crystals), and five elements' mean surface energies within 21% of measurement; compounds' are untested."}, "notes": ["The surface stress is rough: in our test on one face of a metal, it went from 0.8 to 1.9 N/m with the mesh and the thickness.", "The cut leaves half of one plane on each side, and a face that ends in a whole plane can have very different values.", "The slab is bare and stoichiometric. A learned potential (PET-OMat) chose its cut and starting positions, from which r²SCAN+rVV10 relaxed it. A reconstruction may have been missed, and no other thickness was tried.", "The values leave out spin–orbit coupling."], "structure": {"cell": {"a": 4.466, "b": 6.312, "c": 22.418}, "sites": [["Ca", "2a", 0, 0, 0], ["Y", "4i", 0, 0, 0.2004], ["Y", "4i", 0, 0, 0.4014], ["Bi", "2d", 0.5, 0, 0.5], ["Bi", "4j", 0.5, 0, 0.1033], ["Bi", "4j", 0.5, 0, 0.3005]], "relaxed_in": "r²SCAN+rVV10", "starting_structure": "a calculated one from the Alexandria database", "slab": {"atoms": 60, "thickness_A": 18.2, "surface_cell": {"a": 8.93, "b": 11.86, "gamma": 79.1}}}, "values": {"surface_energy_J_per_m2": 0.85, "work_function_eV": 4.0, "tensile_surface_stress_averaged_over_directions_N_per_m": 0.6, "outer_atoms_move_out_from_slab_middle_A": {"Ca": -0.14}}, "ground_state": {"method": "r²SCAN+rVV10", "program": "dft", "energy_above_hull_meV_per_atom": 25, "magnetic_order": "none"}, "notes_on_the_results": {"notes": ["The cut breaks 7.7 Y–Bi (3.16 Å) and 5.8 Ca–Bi (3.16 to 3.22 Å) bonds per nm², for the two new faces together.", "Another cut of this face gives 0.89 J/m², as the mean of its two sides."]}, "run_times": {"this_property": ["The learned potential PET-OMat, first guess at the structure, which DFT may not use (10 atoms): 6 s on 4 vCPUs (AMD EPYC).", "The learned potential PET-OMat, screening and relaxations of candidate slabs, 3 runs (at most 112 atoms): from 25 s (1 face) to 2.6 min (14 faces) on 16 vCPUs (Intel Xeon), summing to 4.0 min.", "r²SCAN+rVV10 relaxation in a fixed cell, 5 runs (cell with vacuum): from 11 s (10 atoms, 54 k-points, 4 steps) to 2.2 min (60 atoms, 20 k-points, 5 steps) on 16 vCPUs (AMD EPYC), summing to 4.6 min.", "r²SCAN+rVV10 single point, 10 runs: from 11 s (10 atoms, 117 k-points, cell with vacuum) to 3.6 min (60 atoms, 35 k-points, cell with vacuum) on 16 vCPUs, summing to 12 min.", "Together these used 5.4 vCPU-hours.", "These runs were for 5 cuts of its faces together."]}}